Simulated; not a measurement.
{"series": "dissociative adsorption, as the cover of the other sites changes (reaction: Si₂H₆(g) → SiH₃* + SiH₃*; crystal: Ge; face: (001)-2×1; at the two atoms of one dimer (bare Ge and bare Ge))", "what_changes": "the cover of the other sites", "about": "These values are gathered from the members' own records, and the series may have further members that aren't given here. A pair of members is compared in the methods that have both. The methods disagree on it if two put it in opposite orders, each by more than any stated margin, and it's otherwise too close to tell if one is within that margin. Signs are counted likewise. A percentage is null where the mean size is within the margin. Agreement between methods doesn't show that they're right.", "quantities": [{"quantity": "the barrier from the lowest earlier minimum on the surface to the saddle, in eV", "methods_and_checks": ["Plane-wave PAW DFT on slabs in the DFT code, with no zero-point terms. A learned potential proposed the structures, r²SCAN+rVV10 converged them, and any other method is a single point on those. This sort of step missed our check against measurements. Against 3 measured activation energies of hydrides' and HCl's sticking on Si(001) and Ge(001), with zero-point terms added and the lowest of our mechanisms for each, r²SCAN+rVV10 was off by 0.33 eV on average (98% of their mean size), and too low in each. On the same structures the error was 0.26 eV (77%) in HSE06-D3(BJ), 0.21 eV (62%) in rev-vdW-DF2, 0.19 eV (57%) in RPBE. An apparent activation energy of sticking is only a rough measure of the saddle's energy from the gas. RPBE has no dispersion term, so can put a state that dispersion binds, as it does a large adsorbed molecule, far too high. The methods' agreement is therefore also counted without it. A value “on a cluster” is a hybrid's on the slab, corrected to the named method on a cluster that is cut from it, and so isn't independent of that hybrid's."], "members": [{"member": "Cl", "note": "Its own record lists a doubt. Its saddle is very loose, or another motion's.", "r²SCAN+rVV10": 0.56, "HSE06-D3(BJ)": 0.51, "rev-vdW-DF2": 0.5, "RPBE": 0.51, "ωB97M-V on a cluster": 0.53}, {"member": "H", "r²SCAN+rVV10": 0.34, "HSE06-D3(BJ)": 0.29, "rev-vdW-DF2": 0.38, "RPBE": 0.62, "ωB97M-V on a cluster": 0.34}], "agreement": {"margin": 0.03, "all methods but RPBE and ωB97M-V on a cluster": {"on_each_member's_sign": {"agree": 2, "disagree": 0}, "on_each_pair's_order": {"agree": 1, "disagree": 0}}, "all methods": {"on_each_member's_sign": {"agree": 2, "disagree": 0}, "on_each_pair's_order": {"agree": 0, "disagree": 1}}, "HSE06-D3(BJ) against r²SCAN+rVV10": {"on_each_member's_sign": {"agree": 2, "disagree": 0}, "on_each_pair's_order": {"agree": 1, "disagree": 0}, "mean_difference": -0.05, "mean_absolute_difference_as_percent_of_the_mean_size": 11.1, "mean_absolute_difference_in_changes_between_members_as_percent_of_their_mean_size": 0.0}, "rev-vdW-DF2 against r²SCAN+rVV10": {"on_each_member's_sign": {"agree": 2, "disagree": 0}, "on_each_pair's_order": {"agree": 1, "disagree": 0}, "mean_difference": -0.01, "mean_absolute_difference_as_percent_of_the_mean_size": 11.1, "mean_absolute_difference_in_changes_between_members_as_percent_of_their_mean_size": 45.5}, "RPBE against r²SCAN+rVV10": {"on_each_member's_sign": {"agree": 2, "disagree": 0}, "on_each_pair's_order": {"agree": 0, "disagree": 1}, "mean_difference": 0.115, "mean_absolute_difference_as_percent_of_the_mean_size": 36.7, "mean_absolute_difference_in_changes_between_members_as_percent_of_their_mean_size": 150.0}, "ωB97M-V on a cluster against r²SCAN+rVV10": {"on_each_member's_sign": {"agree": 2, "disagree": 0}, "on_each_pair's_order": {"agree": 1, "disagree": 0}, "mean_difference": -0.015, "mean_absolute_difference_as_percent_of_the_mean_size": 3.3, "mean_absolute_difference_in_changes_between_members_as_percent_of_their_mean_size": 13.6}}}, {"quantity": "the largest rise on the whole way from the reactants to the products, any desorption included, in eV", "methods_and_checks": ["Plane-wave PAW DFT on slabs in the DFT code, with no zero-point terms. A learned potential proposed the structures, r²SCAN+rVV10 converged them, and any other method is a single point on those. This sort of step missed our check against measurements. Against 3 measured activation energies of hydrides' and HCl's sticking on Si(001) and Ge(001), with zero-point terms added and the lowest of our mechanisms for each, r²SCAN+rVV10 was off by 0.33 eV on average (98% of their mean size), and too low in each. On the same structures the error was 0.26 eV (77%) in HSE06-D3(BJ), 0.21 eV (62%) in rev-vdW-DF2, 0.19 eV (57%) in RPBE. An apparent activation energy of sticking is only a rough measure of the saddle's energy from the gas. RPBE has no dispersion term, so can put a state that dispersion binds, as it does a large adsorbed molecule, far too high. The methods' agreement is therefore also counted without it. A value “on a cluster” is a hybrid's on the slab, corrected to the named method on a cluster that is cut from it, and so isn't independent of that hybrid's."], "members": [{"member": "Cl", "note": "Its own record lists a doubt. Its saddle is very loose, or another motion's.", "r²SCAN+rVV10": 0.56, "HSE06-D3(BJ)": 0.51, "rev-vdW-DF2": 0.5, "RPBE": 0.6, "ωB97M-V on a cluster": 0.53}, {"member": "H", "r²SCAN+rVV10": 0.34, "HSE06-D3(BJ)": 0.29, "rev-vdW-DF2": 0.38, "RPBE": 0.81, "ωB97M-V on a cluster": 0.34}], "agreement": {"margin": 0.03, "all methods but RPBE and ωB97M-V on a cluster": {"on_each_member's_sign": {"agree": 2, "disagree": 0}, "on_each_pair's_order": {"agree": 1, "disagree": 0}}, "all methods": {"on_each_member's_sign": {"agree": 2, "disagree": 0}, "on_each_pair's_order": {"agree": 0, "disagree": 1}}, "HSE06-D3(BJ) against r²SCAN+rVV10": {"on_each_member's_sign": {"agree": 2, "disagree": 0}, "on_each_pair's_order": {"agree": 1, "disagree": 0}, "mean_difference": -0.05, "mean_absolute_difference_as_percent_of_the_mean_size": 11.1, "mean_absolute_difference_in_changes_between_members_as_percent_of_their_mean_size": 0.0}, "rev-vdW-DF2 against r²SCAN+rVV10": {"on_each_member's_sign": {"agree": 2, "disagree": 0}, "on_each_pair's_order": {"agree": 1, "disagree": 0}, "mean_difference": -0.01, "mean_absolute_difference_as_percent_of_the_mean_size": 11.1, "mean_absolute_difference_in_changes_between_members_as_percent_of_their_mean_size": 45.5}, "RPBE against r²SCAN+rVV10": {"on_each_member's_sign": {"agree": 2, "disagree": 0}, "on_each_pair's_order": {"agree": 0, "disagree": 1}, "mean_difference": 0.255, "mean_absolute_difference_as_percent_of_the_mean_size": 56.7, "mean_absolute_difference_in_changes_between_members_as_percent_of_their_mean_size": 195.5}, "ωB97M-V on a cluster against r²SCAN+rVV10": {"on_each_member's_sign": {"agree": 2, "disagree": 0}, "on_each_pair's_order": {"agree": 1, "disagree": 0}, "mean_difference": -0.015, "mean_absolute_difference_as_percent_of_the_mean_size": 3.3, "mean_absolute_difference_in_changes_between_members_as_percent_of_their_mean_size": 13.6}}}, {"quantity": "the saddle's energy from the gas, in eV", "methods_and_checks": ["Plane-wave PAW DFT on slabs in the DFT code, with no zero-point terms. A learned potential proposed the structures, r²SCAN+rVV10 converged them, and any other method is a single point on those. This sort of step missed our check against measurements. Against 3 measured activation energies of hydrides' and HCl's sticking on Si(001) and Ge(001), with zero-point terms added and the lowest of our mechanisms for each, r²SCAN+rVV10 was off by 0.33 eV on average (98% of their mean size), and too low in each. On the same structures the error was 0.26 eV (77%) in HSE06-D3(BJ), 0.21 eV (62%) in rev-vdW-DF2, 0.19 eV (57%) in RPBE. An apparent activation energy of sticking is only a rough measure of the saddle's energy from the gas. RPBE has no dispersion term, so can put a state that dispersion binds, as it does a large adsorbed molecule, far too high. The methods' agreement is therefore also counted without it. A value “on a cluster” is a hybrid's on the slab, corrected to the named method on a cluster that is cut from it, and so isn't independent of that hybrid's."], "members": [{"member": "Cl", "note": "Its own record lists a doubt. Its saddle is very loose, or another motion's.", "r²SCAN+rVV10": -0.39, "HSE06-D3(BJ)": -0.58, "rev-vdW-DF2": -0.36, "RPBE": 0.6, "ωB97M-V on a cluster": -0.5}, {"member": "H", "r²SCAN+rVV10": -0.09, "HSE06-D3(BJ)": -0.3, "rev-vdW-DF2": -0.02, "RPBE": 0.81, "ωB97M-V on a cluster": -0.2}], "agreement": {"margin": 0.03, "all methods but RPBE and ωB97M-V on a cluster": {"on_each_member's_sign": {"agree": 1, "disagree": 0, "too_close_to_tell": 1}, "on_each_pair's_order": {"agree": 1, "disagree": 0}}, "all methods": {"on_each_member's_sign": {"agree": 0, "disagree": 2}, "on_each_pair's_order": {"agree": 1, "disagree": 0}}, "HSE06-D3(BJ) against r²SCAN+rVV10": {"on_each_member's_sign": {"agree": 2, "disagree": 0}, "on_each_pair's_order": {"agree": 1, "disagree": 0}, "mean_difference": -0.2, "mean_absolute_difference_as_percent_of_the_mean_size": 83.3, "mean_absolute_difference_in_changes_between_members_as_percent_of_their_mean_size": 6.7}, "rev-vdW-DF2 against r²SCAN+rVV10": {"on_each_member's_sign": {"agree": 1, "disagree": 0, "too_close_to_tell": 1}, "on_each_pair's_order": {"agree": 1, "disagree": 0}, "mean_difference": 0.05, "mean_absolute_difference_as_percent_of_the_mean_size": 20.8, "mean_absolute_difference_in_changes_between_members_as_percent_of_their_mean_size": 13.3}, "RPBE against r²SCAN+rVV10": {"on_each_member's_sign": {"agree": 0, "disagree": 2}, "on_each_pair's_order": {"agree": 1, "disagree": 0}, "mean_difference": 0.945, "mean_absolute_difference_as_percent_of_the_mean_size": 393.8, "mean_absolute_difference_in_changes_between_members_as_percent_of_their_mean_size": 30.0}, "ωB97M-V on a cluster against r²SCAN+rVV10": {"on_each_member's_sign": {"agree": 2, "disagree": 0}, "on_each_pair's_order": {"agree": 1, "disagree": 0}, "mean_difference": -0.11, "mean_absolute_difference_as_percent_of_the_mean_size": 45.8, "mean_absolute_difference_in_changes_between_members_as_percent_of_their_mean_size": 0.0}}}, {"quantity": "the adsorption energy, in eV", "methods_and_checks": ["Plane-wave PAW DFT on slabs in the DFT code, with no zero-point terms. A learned potential proposed the structures, r²SCAN+rVV10 converged them, and any other method is a single point on those. This sort of step missed our check against measurements. Against 3 measured activation energies of hydrides' and HCl's sticking on Si(001) and Ge(001), with zero-point terms added and the lowest of our mechanisms for each, r²SCAN+rVV10 was off by 0.33 eV on average (98% of their mean size), and too low in each. On the same structures the error was 0.26 eV (77%) in HSE06-D3(BJ), 0.21 eV (62%) in rev-vdW-DF2, 0.19 eV (57%) in RPBE. An apparent activation energy of sticking is only a rough measure of the saddle's energy from the gas. RPBE has no dispersion term, so can put a state that dispersion binds, as it does a large adsorbed molecule, far too high. The methods' agreement is therefore also counted without it. A value “on a cluster” is a hybrid's on the slab, corrected to the named method on a cluster that is cut from it, and so isn't independent of that hybrid's."], "members": [{"member": "Cl", "note": "Its own record lists a doubt.", "r²SCAN+rVV10": -0.95, "HSE06-D3(BJ)": -1.09, "rev-vdW-DF2": -0.86, "RPBE": 0.09, "ωB97M-V on a cluster": -1.03}, {"member": "H", "r²SCAN+rVV10": -0.43, "HSE06-D3(BJ)": -0.58, "rev-vdW-DF2": -0.39, "RPBE": 0.19, "ωB97M-V on a cluster": -0.53}], "agreement": {"margin": 0.03, "all methods but RPBE and ωB97M-V on a cluster": {"on_each_member's_sign": {"agree": 2, "disagree": 0}, "on_each_pair's_order": {"agree": 1, "disagree": 0}}, "all methods": {"on_each_member's_sign": {"agree": 0, "disagree": 2}, "on_each_pair's_order": {"agree": 1, "disagree": 0}}, "HSE06-D3(BJ) against r²SCAN+rVV10": {"on_each_member's_sign": {"agree": 2, "disagree": 0}, "on_each_pair's_order": {"agree": 1, "disagree": 0}, "mean_difference": -0.145, "mean_absolute_difference_as_percent_of_the_mean_size": 21.0, "mean_absolute_difference_in_changes_between_members_as_percent_of_their_mean_size": 1.9}, "rev-vdW-DF2 against r²SCAN+rVV10": {"on_each_member's_sign": {"agree": 2, "disagree": 0}, "on_each_pair's_order": {"agree": 1, "disagree": 0}, "mean_difference": 0.065, "mean_absolute_difference_as_percent_of_the_mean_size": 9.4, "mean_absolute_difference_in_changes_between_members_as_percent_of_their_mean_size": 9.6}, "RPBE against r²SCAN+rVV10": {"on_each_member's_sign": {"agree": 0, "disagree": 2}, "on_each_pair's_order": {"agree": 1, "disagree": 0}, "mean_difference": 0.83, "mean_absolute_difference_as_percent_of_the_mean_size": 120.3, "mean_absolute_difference_in_changes_between_members_as_percent_of_their_mean_size": 80.8}, "ωB97M-V on a cluster against r²SCAN+rVV10": {"on_each_member's_sign": {"agree": 2, "disagree": 0}, "on_each_pair's_order": {"agree": 1, "disagree": 0}, "mean_difference": -0.09, "mean_absolute_difference_as_percent_of_the_mean_size": 13.0, "mean_absolute_difference_in_changes_between_members_as_percent_of_their_mean_size": 3.8}}}, {"quantity": "the reaction energy, in eV", "methods_and_checks": ["Plane-wave PAW DFT on slabs in the DFT code, with no zero-point terms. A learned potential proposed the structures, r²SCAN+rVV10 converged them, and any other method is a single point on those. This sort of step missed our check against measurements. Against 3 measured activation energies of hydrides' and HCl's sticking on Si(001) and Ge(001), with zero-point terms added and the lowest of our mechanisms for each, r²SCAN+rVV10 was off by 0.33 eV on average (98% of their mean size), and too low in each. On the same structures the error was 0.26 eV (77%) in HSE06-D3(BJ), 0.21 eV (62%) in rev-vdW-DF2, 0.19 eV (57%) in RPBE. An apparent activation energy of sticking is only a rough measure of the saddle's energy from the gas. RPBE has no dispersion term, so can put a state that dispersion binds, as it does a large adsorbed molecule, far too high. The methods' agreement is therefore also counted without it. A value “on a cluster” is a hybrid's on the slab, corrected to the named method on a cluster that is cut from it, and so isn't independent of that hybrid's."], "members": [{"member": "Cl", "note": "Its own record lists a doubt.", "r²SCAN+rVV10": -2.23, "HSE06-D3(BJ)": -2.4, "rev-vdW-DF2": -1.82, "RPBE": -0.98, "ωB97M-V on a cluster": -2.37}, {"member": "H", "r²SCAN+rVV10": -2.11, "HSE06-D3(BJ)": -2.29, "rev-vdW-DF2": -1.74, "RPBE": -1.19, "ωB97M-V on a cluster": -2.27}], "agreement": {"margin": 0.03, "all methods but RPBE and ωB97M-V on a cluster": {"on_each_member's_sign": {"agree": 2, "disagree": 0}, "on_each_pair's_order": {"agree": 1, "disagree": 0}}, "all methods": {"on_each_member's_sign": {"agree": 2, "disagree": 0}, "on_each_pair's_order": {"agree": 0, "disagree": 1}}, "HSE06-D3(BJ) against r²SCAN+rVV10": {"on_each_member's_sign": {"agree": 2, "disagree": 0}, "on_each_pair's_order": {"agree": 1, "disagree": 0}, "mean_difference": -0.175, "mean_absolute_difference_as_percent_of_the_mean_size": 8.1, "mean_absolute_difference_in_changes_between_members_as_percent_of_their_mean_size": 8.3}, "rev-vdW-DF2 against r²SCAN+rVV10": {"on_each_member's_sign": {"agree": 2, "disagree": 0}, "on_each_pair's_order": {"agree": 1, "disagree": 0}, "mean_difference": 0.39, "mean_absolute_difference_as_percent_of_the_mean_size": 18.0, "mean_absolute_difference_in_changes_between_members_as_percent_of_their_mean_size": 33.3}, "RPBE against r²SCAN+rVV10": {"on_each_member's_sign": {"agree": 2, "disagree": 0}, "on_each_pair's_order": {"agree": 0, "disagree": 1}, "mean_difference": 1.08, "mean_absolute_difference_as_percent_of_the_mean_size": 50.0, "mean_absolute_difference_in_changes_between_members_as_percent_of_their_mean_size": 275.0}, "ωB97M-V on a cluster against r²SCAN+rVV10": {"on_each_member's_sign": {"agree": 2, "disagree": 0}, "on_each_pair's_order": {"agree": 1, "disagree": 0}, "mean_difference": -0.15, "mean_absolute_difference_as_percent_of_the_mean_size": 6.9, "mean_absolute_difference_in_changes_between_members_as_percent_of_their_mean_size": 16.7}}}]}